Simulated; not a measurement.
{"formula": "Hf0.75Nb0.25O2", "space_group": "P2_1/c", "property": "random alloy", "of": {"alloy": "Hf1-xNbxO2", "x": 0.25}, "method": {"name": "r²SCAN on a special quasirandom cell of 48 atoms, at 0 K and without the entropy of mixing; the gap is HSE06's without spin–orbit coupling, from that cell's highest filled level to its lowest empty one", "program": "The DFT code, and icet 4.0 for the arrangement", "known_error": "In our one test on a magnet of a 4d or 5d metal HSE06's gap was about 2 eV wider than the measured one, and in 44 magnetic insulators of 3d metals it missed by 0.7 eV on average."}, "notes": ["The gap is that of one small arrangement, whose outermost levels may lie on a few atoms, so it can differ in a larger cell.", "Without a U, r²SCAN's gap in a compound with moments on an open d shell can be several times too narrow, or missing.", "HSE06 can hold up the moments of an open d shell, and open a false gap in a compound that is really a metal, or make a real gap far too wide.", "r²SCAN can choose the wrong magnetic order for an end member, or give one to a crystal that really has none.", "The cell holds only 4 Nb atoms, so it is a rough stand-in for a random alloy.", "The distances are means over each shared site's 7 nearest atoms.", "The formation energy is relative to hcp Hf, bcc Nb and O₂ molecules.", "Our list of phases has no other structure of this formula, so none was compared."], "structure": {"cell": {"a": 5.093, "b": 5.148, "c": 5.313, "beta": 100.12}, "sites": [[{"Hf": 0.75, "Nb": 0.25}, "4e", 0.2227, 0.0446, 0.292], ["O", "4e", 0.054, 0.7441, 0.5214], ["O", "4e", 0.4341, 0.1752, 0.6478]], "relaxed_in": "r²SCAN", "starting_structure": "one between the relaxed HfO2 and NbO2, both begun in the structure of HfO2, which is a measured one from the Crystallography Open Database"}, "values": {"band_gap_eV": 1.53, "mixing_energy_meV_per_atom": 17.7, "interaction_parameter_eV_per_shared_site": 0.283, "formation_energy_eV_per_atom": -3.519, "net_spin_moment_μB_per_atom": null, "mean_sizes_of_spin_moments_in_atomic_spheres_μB": {"Nb": 0.43}, "density_g_per_cm3": 9.16, "volume_Å3_per_atom": 11.43, "volume_above_vegards_law_percent": 0.6, "mean_nearest_neighbour_distances_Å": {"Hf–O": 2.14, "Nb–O": 2.13}}, "ground_state": {"method": "r²SCAN", "program": "dft", "energy_above_hull_meV_per_atom": 31}, "notes_on_the_results": {"notes": ["Among measured and predicted phases the hull is of HfO2 (P2_1/c) and NbO2 (I4_1/a), and lies 13 meV per atom below the end members in this structure, from which the mixing energy is taken.", "The cell's spins were started in the antiferromagnetic order that was found for NbO2. No other start was tried, so a lower state may exist, and a real alloy's spins may be disordered. The mixing energy is taken from each end member's own lowest state, which for HfO2 has no moments.", "The cell's net moment of 0.04 μB per atom doesn't count as a value, since it depends on how this one arrangement shares the atoms between the two directions of spin.", "The structure is the supercell's average, in HfO2's symmetry, and the atoms lie up to 0.10 Å from its sites. A learned potential took the relaxation's first steps, and DFT finished it."]}, "run_times": {"this_property": ["r²SCAN single point, 10 runs (12 atoms): from 4 s (48 k-points) to 80 s (80 k-points, spin-polarised) on 4 vCPUs, summing to 3.9 min.", "r²SCAN single point, 13 runs: from 12 s (24 atoms, 72 k-points, spin-polarised, light settings) to 28 min (48 atoms, 180 k-points, spin-polarised) on 16 vCPUs, summing to 36 min.", "r²SCAN relaxation (12 atoms, 72 k-points, 7 steps): 47 s on 4 vCPUs (AMD EPYC).", "r²SCAN relaxation, 3 runs: from 54 s (12 atoms, 288 k-points, 9 steps) to 41 min (48 atoms, 80 k-points, spin-polarised, 6 steps) on 16 vCPUs (AMD EPYC), summing to 46 min.", "r²SCAN single point with band energies, 6 runs: from 6 s (12 atoms, 72 k-points, bands at 147 k-points) to 41 min (48 atoms, 180 k-points, bands at 179 k-points, spin-polarised) on 16 vCPUs, summing to 74 min.", "r²SCAN single point with band energies, 3 runs (12 atoms, 72 k-points): from 7 s (bands at 10 k-points) to 12 s (bands at 11 k-points) on 4 vCPUs (AMD EPYC), summing to 26 s.", "r²SCAN+SOC single point with band energies (12 atoms, 48 k-points, bands at 15 k-points): 19 s on 16 vCPUs (AMD EPYC).", "The learned potential PET-MAD, first guess at the structure, which DFT may not use (12 atoms): 17 s on 4 vCPUs (AMD EPYC).", "The learned potential PET-OMat, relaxations of the shaken end members, with the choice of their supercell (48 atoms): 34 s on 4 vCPUs (AMD EPYC).", "icet and the learned potential PET-OMat, search for a special quasirandom structure, and its relaxation to start DFT from (48 atoms): 32 s on 4 vCPUs (AMD EPYC).", "r²SCAN relaxation, unconverged (48 atoms, 80 k-points, spin-polarised, 6 steps): 48 min on 16 vCPUs (AMD EPYC).", "HSE06 single point with band energies (48 atoms, 12 k-points, bands at 2 k-points, spin-polarised): 14 min on 32 vCPUs (Intel Xeon).", "Together these used 62 vCPU-hours.", "Of these, the runs added for a random alloy's supercell used 62 vCPU-hours.", "Its runs, timed or not, include those on its pure end members."]}}